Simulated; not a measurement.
{"formula": "Na3Ca2OsO6", "space_group": "C2/m", "property": "Mössbauer parameters", "of": {"nucleus": "189Os"}, "method": {"name": "r²SCAN", "program": "dft", "known_error": "These runs use the DFT code's usual PAW data, as the ground state did."}, "notes": ["The parameters are for atoms at rest. Velocities are for the γ ray of 36.2 keV. The coupling is eQVzz, for the ground level's tabulated quadrupole moment Q of +860 mb (Stone, IAEA, INDC(NDS)-0833, 2021).", "The hyperfine field rests on the calculated magnetic order, leaves out its orbital and dipolar parts, which can be as large, and isn't given as a value. It has hardly been tested at this nucleus, and may be several times off.", "The isomer shift is against a source of ¹⁸⁹Ir, from the density at the nucleus by a straight line that is fitted to the measured shifts of 5 sites. So few sites, none of them in an alloy, make the known error itself unsure, and three of them are complex ions, which we calculated in salts of our own choice. We haven't compared this nucleus's calculated couplings with measured ones.", "Spin–orbit coupling is left out, which can move the gradients at and beside Os. In our tests it moved some heavy elements' by next to nothing, and Bi's in Bi₂Se₃ by over half.", "The gradients are those of the magnetic state, whose order, uneven filling of the orbitals or slight distortion can give a site a gradient or an asymmetry that the structure's symmetry forbids.", "The gradient at Os depends on how its open d shell is filled, which spin–orbit coupling, left out here, can change. In our tests on four salts of Fe with nearly degenerate d orbitals, the splittings were mostly 1.6 to 3 times too large.", "The remaining notes are on the crystal's structure and ground state.", "With spin–orbit coupling a gap in r²SCAN is usually too narrow, so it needn't be nearer the real one than the gap without.", "The magnetic orders were compared without spin–orbit coupling, which is strong on Os, and can change which is lowest.", "r²SCAN can choose the wrong magnetic order, or give one to a crystal that really has none."], "caution": "The crystal's structure or ground state is in some doubt; see the notes after the results.", "values": {"sites": {"Os": {"isomer_shift_mm_per_s": 0.07, "quadrupole_coupling_mm_per_s": -2.72, "Vzz_1e21_V_per_m2": -3.82, "asymmetry": 0.07, "Vzz_axis": "towards a neighbouring O", "contact_hyperfine_field_T": null}}}, "structure": {"cell": {"a": 5.676, "b": 9.835, "c": 5.746, "beta": 109.42}, "sites": [["Na", "2a", 0, 0, 0], ["Na", "4g", 0, 0.3402, 0], ["Ca", "4h", 0, 0.1671, 0.5], ["Os", "2d", 0, 0.5, 0.5], ["O", "4i", 0.2779, 0, 0.7066], ["O", "8j", 0.2159, 0.3548, 0.7135]], "relaxed_in": "r²SCAN", "starting_structure": "a calculated one from the Alexandria database"}, "ground_state": {"method": "r²SCAN", "program": "dft", "energy_above_hull_meV_per_atom": 0, "magnetic_order": "antiferromagnetic"}, "notes_on_the_results": {"notes": ["At Os the calculation gives a contact hyperfine field of size 102.4 T.", "By Löwdin's projections in the DFT code, Os's d orbitals hold 5.74 electrons, and dxy + dx²−y² − (dxz + dyz)/2 − dz² is 0.00, with z along the axis of Vzz. These counts move charge from anions to cations, so they compare only between sites with like neighbours, and to about 0.03 electron. A positive imbalance makes Vzz more positive, but uneven p orbitals, which aren't counted, often outweigh it.", "The remaining notes are on the crystal's structure and ground state.", "Without a U, the gap in r²SCAN of a compound with moments on an open d shell can be several times too narrow."]}, "run_times": {"this_property": ["r²SCAN single point with electric field gradients (24 atoms, 147 k-points, spin-polarised): 2.2 min on 4 vCPUs (Intel Xeon).", "r²SCAN single point (24 atoms, 147 k-points, spin-polarised): 50 s on 16 vCPUs (Intel Xeon).", "Together these used 22 vCPU-minutes."]}}